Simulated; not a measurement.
{"formula": "GaO(OH)", "space_group": "Pmn2_1", "property": "refractive index and optical absorption", "method": {"name": "r²SCAN by independent particles, moved to HSE06's gap, without excitons, local fields, phonons or spin–orbit coupling", "program": "dft", "known_error": "In our tests on 54 crystals with direct gaps over 1.2 eV, it missed the refractive index measured below the gap by 3% on average, while Abbe numbers were about a quarter too high, and absorption near the edge was often only half the measured."}, "notes": ["The remaining notes are on the crystal's structure and ground state.", "A real form can lie above another if it is made at high pressure or temperature. DFT can also misrank two forms, as r²SCAN puts rutile above anatase, and hcp Co above bcc.", "The gap in r²SCAN is typically 20 to 30% too narrow, by our tests."], "values": {"refractive_index_at_long_wavelengths": 1.84, "electronic_permittivity": 3.37, "refractive_index_at_589_nm": 1.86, "refractive_index_at_589_nm_by_polarisation": {"along a": 1.85, "along b": 1.87, "along c": 1.85}, "birefringence_at_long_wavelengths": 0.012, "birefringence_at_589_nm": 0.012, "abbe_number": 58, "onset_of_direct_absorption_at_1_per_μm_eV": 5.28, "onset_above_band_gap_eV": 0.08, "onset_of_direct_absorption_at_10_per_μm_eV": 6.25, "direct_absorption_at_589_nm_per_μm": 0, "efficiency_of_an_ideal_solar_cell_0.5_μm_thick_by_direct_absorption_percent": 0.0}, "measured": ["Measured on Ga2O3(H2O) (orthorhombic, Pnma): refractive index 1.84 (single value).", "Measured on Ga2O3H2O (orthorhombic, Pnma): refractive index 1.84.", "Measured on GaO(OH) (Pnma): refractive index 1.827 (at 589 nm)."], "structure": {"cell": {"a": 2.958, "b": 4.346, "c": 4.905}, "sites": [["Ga", "2a", 0, 0.2216, 0], ["O", "2a", 0, 0.0068, 0.3473], ["O", "2a", 0, 0.4983, 0.642], ["H", "2a", 0, 0.3117, 0.5184]], "relaxed_in": "r²SCAN", "starting_structure": "a calculated one from the Materials Project"}, "ground_state": {"method": "r²SCAN", "program": "dft", "energy_above_hull_meV_per_atom": 14, "magnetic_order": "none"}, "notes_on_the_results": {"notes": ["Every transition is moved up by 1.11 eV, which makes the least direct gap 5.21 eV, as in HSE06. That is also its band gap.", "The transition across r²SCAN's least direct gap, at Γ, is allowed: its Kane energy 2|p|²/m is 2.55 eV, as a mean over polarisations (0.00 along a, 0.00 along b and 7.7 along c).", "Some polarisation reaches 1 per μm at 5.22 eV, and at 5.53 eV all of them do, a spread of 0.31 eV. By axis, it is first reached at 5.53 eV along a, 5.46 eV along b and 5.22 eV along c.", "The onsets share the error of HSE06's gap. In our tests on crystals other than halides to which it gave 4 to 6 eV, HSE06 missed 14 measured band gaps by 0.4 eV on average, nearly always too narrow, and 28 edges of absorption by as much, either way.", "The remaining notes are on the crystal's structure and ground state.", "The crystal lies 14 meV per atom above another structure of this formula, a measured one (COD 2106422) in space group Pnma."]}, "run_times": {"this_property": ["HSE06 single point with band energies (8 atoms, 108 k-points, bands at 7 k-points): 11 s on 16 vCPUs (AMD EPYC).", "r²SCAN single point with independent-particle optics, 2 runs (8 atoms, 240 k-points): 9 s (1 k-point for the optics, 13 empty bands) and 1.7 min (18 empty bands) on 4 vCPUs (AMD EPYC).", "Together these used 10 vCPU-minutes."]}}